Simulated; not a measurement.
{"material": "amorphous Cu₅₉B₂₁Pd₁₃Zr₇", "nominal_atomic_percent": {"B": 21.0, "Cu": 59.0, "Pd": 13.0, "Zr": 7.0}, "how_its_cells_were_made": "The learned potential PET-MAD-S 1.6 cooled 6 melts of about 100 atoms (starting temperature 2800 to 3300 K) at 77 to 90 K/ps, with its pressure corrected to DFT's, to 45% of their starting temperature, and then to 300 K in a few ps. VASP, in r²SCAN at one k-point, without spin, then relaxed each glass's atoms and volume at 0 K. So fast a quench leaves more disorder than a real glass has, and the composition may really crystallise or unmix.", "cell": "Number 2 of 6. One cell's values scatter about the glass's.", "atoms_in_the_cell": {"B": 21, "Cu": 59, "Pd": 13, "Zr": 7}, "structure": {"method": "A learned potential's quench, relaxed in r²SCAN by VASP.", "cubic_cell_side_angstrom": 10.57, "positions_angstrom": {"B": [[10.08, 3.6, 9.79], [9.23, 7.64, 7.26], [1.4, 3.83, 6.73], [2.8, 2.22, 10.18], [2.41, 7.81, 0.25], [9.3, 6.88, 5.76], [2.36, 3.01, 3.59], [2.97, 9.36, 0.71], [8.06, 8.61, 1.99], [7.28, 5.36, 10.36], [3.58, 7.83, 3.73], [8.08, 8.22, 6.08], [2.84, 3.84, 0.26], [9.37, 2.5, 5.35], [10.43, 9.81, 9.5], [8.82, 2.92, 8.91], [3.75, 10.28, 5.84], [3.53, 9.36, 4.47], [0.25, 5.56, 2.38], [5.44, 2.35, 4.48], [8.42, 3.81, 4.76]], "Cu": [[5.66, 6.64, 10.33], [1.98, 9.63, 9.25], [10.46, 6.77, 4.04], [8.01, 1.05, 8.81], [4.27, 8.59, 9.87], [9.95, 9.16, 3.01], [6.3, 5.29, 8.36], [2.34, 7.24, 8.79], [3.95, 0.48, 10.04], [7.84, 9.83, 4.69], [1.84, 0.5, 0.66], [0.64, 8.86, 0.79], [10.38, 1.2, 9.59], [0.72, 6.96, 6.65], [3.78, 5.25, 9.53], [8.1, 7.61, 3.99], [8.72, 9.45, 8.05], [9.91, 0.69, 4.22], [6.54, 4.06, 4.06], [8.56, 2.17, 0.55], [2.34, 9.55, 2.71], [10.08, 0.63, 1.67], [3.49, 1.26, 4.22], [4.15, 5.2, 1.31], [5.01, 5.2, 6.0], [4.14, 7.77, 1.65], [1.72, 8.13, 4.62], [6.3, 8.89, 0.73], [6.13, 8.71, 3.03], [8.14, 7.23, 10.13], [6.76, 10.27, 6.79], [2.04, 4.46, 2.19], [1.78, 7.11, 2.3], [7.14, 7.56, 7.84], [2.43, 8.83, 6.87], [6.45, 9.6, 9.09], [4.58, 3.51, 7.95], [7.07, 6.71, 1.79], [4.52, 10.42, 1.84], [7.68, 0.12, 2.36], [6.96, 3.38, 9.69], [7.58, 1.77, 4.39], [6.46, 4.35, 1.46], [1.42, 1.22, 2.95], [5.05, 1.35, 6.25], [3.6, 3.26, 5.72], [4.26, 3.79, 3.41], [8.53, 5.33, 3.31], [4.47, 9.85, 7.76], [10.09, 9.01, 5.55], [0.4, 10.34, 7.5], [8.9, 0.7, 6.39], [9.58, 7.17, 1.68], [5.64, 0.15, 4.23], [1.58, 10.46, 5.17], [3.3, 2.22, 1.76], [4.79, 2.91, 10.53], [5.6, 1.41, 8.58], [6.43, 0.85, 0.24]], "Pd": [[5.15, 6.27, 3.55], [1.64, 3.59, 8.9], [5.89, 2.04, 2.39], [10.16, 4.77, 5.71], [4.64, 7.16, 7.84], [7.46, 5.75, 5.86], [2.72, 5.36, 7.17], [10.44, 7.81, 8.99], [1.13, 2.46, 5.18], [8.72, 9.7, 0.15], [9.05, 4.81, 0.79], [10.26, 2.55, 7.38], [0.78, 2.8, 0.73]], "Zr": [[2.34, 5.48, 4.57], [5.33, 8.14, 5.56], [9.13, 5.26, 8.29], [10.05, 3.21, 3.0], [2.65, 1.32, 7.59], [7.22, 3.04, 6.87], [1.05, 5.76, 0.02]]}}, "density": {"method": "The volume that VASP's r²SCAN gave after the learned potential's quench.", "known_error": "Against 31 measured amorphous metals it was 3% high on average, and its root-mean-square error in a change was 9%.", "g_per_cm3": 8.43}, "resistivity": {"method": "Calculated by the Kubo–Greenwood formula, in r²SCAN without spin, by our plane-wave PAW DFT code, at 500 eV on a shifted 3×3×3 mesh. The formula's delta function is broadened to a half-width of 0.1 eV at 1/e of its height. The conductivity is averaged over the axes. The structure is VASP's relaxed one, with no thermal motion, so the temperature enters only by the Fermi function. Spin–orbit coupling, localisation beyond the cell, and a real sample's impurities, voids and surfaces are left out.", "known_error": "It narrowly missed our bar on 93 measured amorphous metals with under 40% of Mn, Fe and Co. It was about 10% low on average, and the root-mean-square error of the logarithm was 26% (32% among films), against 53% for one constant. By a split made afterwards, the 71 that are based on transition metals give 21% against 28%, with 83% of clearly different pairs in the right order, where our bar is 85%. All ten that measure over 300 µΩ cm came out at 0.4 to 0.7 of that. Only one of the 93 held nitrogen, and none was a boride or phosphide of an early transition metal.", "at_300_k_microohm_cm": 156.0, "at_other_broadenings_microohm_cm": {"0.05 eV": 149.0, "0.2 eV": 146.0, "0.4 eV": 145.0}, "notes_on_the_results": {"cautions": ["Among the checked alloys that were calculated at 100 to 200 µΩ cm, one constant did as well as this method (22%), so a small difference from another such alloy may not be real."]}}, "density_of_states": {"method": "Our sums over the same levels, in r²SCAN without spin, by our plane-wave PAW DFT code, each broadened by exp(−x²/s²) with s = 0.15 eV, and counting both spins.", "known_error": "It wasn't checked against measurements. A measured Sommerfeld coefficient is larger than the bare one, by the electrons' coupling to vibrations and spins.", "at_the_fermi_level_per_ev_and_atom": 0.35}, "run_times": ["r²SCAN ground state and Kubo–Greenwood sums in our DFT code (100 atoms): 219 s on 16 vCPUs (AMD EPYC)."]}